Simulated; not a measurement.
{"formula": "C12H17BrO2", "space_group": "P-1", "property": "relaxed structure and formation energy", "method": {"name": "r²SCAN+rVV10", "program": "dft", "known_error": "On molecular and organic crystals with hydrogen in our tests, none with a Hubbard U, it put 14 formation energies 0.1 eV per atom below their measured enthalpies, and made volumes 5% too small, on average. Its competing phases and elements may have used any of our builds. Put on one zero, their energies agreed within 0.13 meV per atom in nine of ten, but about one magnetic run in fifty ended in another state."}, "notes": ["The hull is built from a list of measured and predicted phases of these elements, in the same method. Most of those were relaxed by a learned potential and then loosely by DFT, which in a few left the potential's cell as it was.", "The formation energy leaves out zero-point energy, which matters with so much hydrogen.", "The cohesive energy is relative to free atoms, and not to free molecules.", "An organic compound can lie far above the hull and still keep, since its bonds change only over high barriers.", "The groups are judged by their atoms' distances, and leave out bonds to metals.", "A label such as C1 counts that element's sites, in the structure's order.", "The formation energy is relative to graphite, H₂ molecules, O₂ molecules and solid Br₂.", "Our list of phases has no other structure of this formula, so none was compared.", "In a crystal of molecules, the gap in r²SCAN+rVV10 was typically 35 to 45% narrower than by G₀W₀ in our tests."], "values": {"formation_energy_eV_per_atom": -0.214, "energy_above_hull_meV_per_atom": 139, "cohesive_energy_eV_per_atom": 4.57, "band_gap_eV": 3.11, "gap_is_direct": true, "least_direct_gap_eV": 3.11, "density_g_per_cm3": 1.64, "volume_Å3_per_atom": 8.66, "magnetic_order": "none", "covalent_groups_of_non_metals_per_formula_unit": {"C12H17BrO2": 1}, "dimensions_of_bonding": 0, "is_polar": false, "nearest_neighbours_Å": {"C–H": 1.09, "C–O": 1.22, "C–Br": 1.99}, "neighbours": {"C1, C2, C3, C5 and C10": "2 H at 1.09 to 1.10 Å (107 to 109° apart) and 2 C at 1.50 to 1.55 Å (C–C–C 103 to 113°)", "C4": "3 H at 1.09 Å and 1 C at 1.53 Å", "C6, C7 and C9": "1 H at 1.09 to 1.10 Å and 3 C at 1.51 to 1.55 Å", "C8 and C11": "1 O at 1.22 Å and 2 C at 1.50 to 1.52 Å", "C12": "1 H at 1.09 Å, 2 C at 1.51 and 1.52 Å (C–C–C 113°) and 1 Br at 1.99 Å", "H1, H2, H3, H4, H5, H6, H7, H8, H9, H10, H11, H12, H13, H14, H15, H16 and H17": "1 C at 1.09 to 1.10 Å", "O1 and O2": "1 C at 1.22 Å", "Br": "1 C at 1.99 Å"}, "lowest_mixture_of_other_formulas": [{"formula": "CH4", "space_group": "I-43m", "share_of_atoms": 0.469, "formation_energy_eV_per_atom": -0.258, "structure_is_from": "the Materials Project"}, {"formula": "C", "share_of_atoms": 0.281}, {"formula": "(H3O)Br·2H2O", "space_group": "Cc", "share_of_atoms": 0.172, "formation_energy_eV_per_atom": -0.978, "structure_is_from": "the Materials Project"}, {"formula": "(H3O)Br", "space_group": "R3m", "share_of_atoms": 0.078, "formation_energy_eV_per_atom": -0.827, "structure_is_from": "the Materials Project"}], "energy_above_that_mixture_meV_per_atom": 139}, "structure": {"cell": {"a": 5.465, "b": 7.194, "c": 14.385, "alpha": 89.11, "beta": 87.83, "gamma": 78.79}, "sites": [["C", "2i", 0.0168, 0.3066, 0.2592], ["C", "2i", 0.0546, 0.6731, 0.8436], ["C", "2i", 0.0915, 0.1469, 0.1076], ["C", "2i", 0.2212, 0.6286, 0.4552], ["C", "2i", 0.2214, 0.9579, 0.3989], ["C", "2i", 0.2248, 0.0242, 0.1857], ["C", "2i", 0.2732, 0.1722, 0.2556], ["C", "2i", 0.358, 0.096, 0.3496], ["C", "2i", 0.3685, 0.7518, 0.3975], ["C", "2i", 0.4211, 0.6669, 0.299], ["C", "2i", 0.4192, 0.2291, 0.7617], ["C", "2i", 0.4613, 0.8884, 0.1573], ["H", "2i", -0.0288, 0.0708, 0.0708], ["H", "2i", 0.0024, 0.5461, 0.8745], ["H", "2i", 0.0218, 0.4416, 0.2915], ["H", "2i", 0.0354, 0.6387, 0.4274], ["H", "2i", 0.0369, 0.963, 0.3708], ["H", "2i", 0.1163, 0.7605, 0.7003], ["H", "2i", 0.0937, 0.9441, 0.2186], ["H", "2i", 0.1994, 0.9997, 0.4719], ["H", "2i", 0.2001, 0.675, 0.5274], ["H", "2i", 0.256, 0.6576, 0.8505], ["H", "2i", 0.2284, 0.1833, 0.0565], ["H", "2i", 0.2452, 0.6623, 0.2666], ["H", "2i", 0.315, 0.4801, 0.4534], ["H", "2i", 0.4149, 0.2475, 0.2261], ["H", "2i", 0.4014, 0.0421, 0.8788], ["H", "2i", 0.4519, 0.2488, 0.5711], ["H", "2i", 0.5242, 0.5214, 0.3074], ["O", "2i", 0.2022, 0.23, 0.7454], ["O", "2i", 0.4659, 0.8548, 0.6147], ["Br", "2i", 0.3899, 0.7017, 0.0667]], "relaxed_in": "r²SCAN+rVV10", "before_relaxation": {"source": "a measured one from the Crystallography Open Database", "space_group": "P-1", "cell": {"a": 5.586, "b": 7.442, "c": 14.747, "alpha": 87.87, "beta": 87.16, "gamma": 78.61}, "sites": [["C", "2i", 0.0376, 0.3012, 0.2505], ["C", "2i", 0.0409, 0.6862, 0.8479], ["C", "2i", 0.1065, 0.1408, 0.1063], ["C", "2i", 0.2212, 0.6419, 0.4553], ["C", "2i", 0.2252, 0.9587, 0.3943], ["C", "2i", 0.2324, 0.021, 0.1835], ["C", "2i", 0.2792, 0.1618, 0.2504], ["C", "2i", 0.3561, 0.0926, 0.3437], ["C", "2i", 0.3638, 0.7591, 0.3949], ["C", "2i", 0.4177, 0.6762, 0.301], ["C", "2i", 0.4271, 0.2279, 0.7622], ["C", "2i", 0.4575, 0.8825, 0.1579], ["H", "2i", 0.0019, 0.0781, 0.0751], ["H", "2i", 0.0057, 0.5771, 0.8779], ["H", "2i", 0.0576, 0.4187, 0.2701], ["H", "2i", 0.0636, 0.6462, 0.4312], ["H", "2i", 0.0732, 0.9613, 0.3661], ["H", "2i", 0.0812, 0.7423, 0.7097], ["H", "2i", 0.1164, 0.9529, 0.2102], ["H", "2i", 0.1918, 0.997, 0.4558], ["H", "2i", 0.1997, 0.6872, 0.5159], ["H", "2i", 0.2128, 0.6848, 0.8501], ["H", "2i", 0.2276, 0.1732, 0.0637], ["H", "2i", 0.2638, 0.6798, 0.274], ["H", "2i", 0.3127, 0.5183, 0.4559], ["H", "2i", 0.4113, 0.2181, 0.2274], ["H", "2i", 0.4257, 0.0525, 0.8708], ["H", "2i", 0.4814, 0.2417, 0.5794], ["H", "2i", 0.4996, 0.5507, 0.3082], ["O", "2i", 0.214, 0.2308, 0.7483], ["O", "2i", 0.4779, 0.8555, 0.6222], ["Br", "2i", 0.3862, 0.7045, 0.0729]]}}, "measured": ["Measured at 298 K: a = 5.586 Å, b = 7.442 Å, c = 14.747 Å, α = 87.87°, β = 87.16° and γ = 78.61° (Umehara et al., Acta Crystallographica C, 1999; COD 2009039). The relaxed volume is 7.6% smaller. In the measured cell, the relaxed fractional coordinates put every atom but H within 0.17 Å of its measured place, and every H within 0.40 Å. A measured place of H is often rough, above all where it was found with X-rays, which hardly see H and put it too near the atom that it is bonded to."], "notes_on_the_results": {"notes": ["DFT reaches this structure both by itself and after a learned potential has taken the relaxation's first steps. No distortion of lower symmetry was looked for, except any that an order of spins or orbitals brings, so the crystal may be unstable against one.", "Its volume ends 8% smaller than in the measured structure from which it began. The calculation leaves out thermal and zero-point expansion.", "The strongest bonds, judged by their lengths, form separate C₁₂H₁₇O₂Br groups, and the shortest contact between those is H–H at 2.20 Å. Between atoms other than H it is C–O at 3.30 Å.", "No moments survive from a start with parallel spins.", "The band gap is direct, at a point near k = (0.43, 0.02, 0.33). The valence bands are as high at the zone-boundary point k = (0.5, 0, 0), to within 0.01 eV. The conduction bands are as low at the zone-boundary point k = (0.5, 0, 0.5), to within 0.01 eV. Here k is in the reciprocal axes of the conventional cell."]}, "run_times": {"relaxation_and_ground_state": ["The learned potential PET-MAD, first guess at the structure, which DFT may not use (64 atoms): 45 s on 4 vCPUs (AMD EPYC).", "r²SCAN+rVV10 single point, 2 runs (64 atoms, spin-polarised): 11 s (18 k-points) and 17 s (16 k-points) on 16 vCPUs.", "r²SCAN+rVV10 relaxation, 4 runs (64 atoms): from 17 s (12 k-points, 9 steps) to 33 s (18 k-points, 13 steps) on 16 vCPUs (AMD EPYC), summing to 89 s.", "r²SCAN+rVV10 single point with band energies, 3 runs (64 atoms, 24 k-points): from 12 s (bands at 15 k-points) to 21 s (bands at 76 k-points) on 16 vCPUs, summing to 53 s.", "Together these used 48 vCPU-minutes."]}}